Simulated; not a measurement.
{"formula": "NpN", "space_group": "Fm-3m", "property": "Bader charges", "method": {"name": "r²SCAN, with Bader's analysis of the density", "program": "our DFT code", "known_error": "In our tests on over 100 crystals, our DFT code's and VASP's mean charges of an element differed by 0.01 e in the median, and by about 0.3 e at most, in perchlorates, where our DFT code's match a calculation with all the electrons."}, "notes": ["A Bader charge is not an oxidation state: in a salt it's usually smaller, and in an alloy it also counts how the atoms share the space.", "Our own script averages the atoms' charges, and gives any maximum of the density on a bond between two like atoms of a non-metal or metalloid to those atoms.", "Electrons between the atoms, as in an electride, count as an atom's unless the density has a maximum there.", "The remaining notes are on the crystal's structure and ground state.", "A partly filled 5f shell has several states in r²SCAN, and a calculation can end in one that is up to 0.1 eV per atom above the lowest, with another gap and another ranking of the magnetic orders. In our tests, r²SCAN's volumes for metals with moments on uranium, plutonium or americium ran from 6% too small to 15% too large.", "The ground state's moments on neptunium are the spins alone, without the orbital moments that spin–orbit coupling brings. The real moments on neptunium, and their order, may be quite different, and in many such metals they vanish.", "Spin–orbit coupling, which is left out, splits the 5f bands of neptunium, and DFT can miss strong correlation in them, so the real states at the Fermi level may be quite different.", "r²SCAN can give a metal moments that are too large, or that the real one lacks, and can choose the wrong order."], "caution": "The crystal's structure or ground state is in some doubt; see the notes after the results.", "structure": {"cell": {"a": 4.988}, "sites": [["Np", "4a", 0, 0, 0], ["N", "4b", 0.5, 0.5, 0.5]], "relaxed_in": "r²SCAN", "starting_structure": "a calculated one from the Materials Project"}, "values": {"mean_charges_e": {"Np": 1.74, "N": -1.74}, "mean_basin_volumes_Å3": {"Np": 18.3, "N": 12.8}}, "ground_state": {"method": "r²SCAN", "program": "our DFT code", "energy_above_hull_meV_per_atom": null, "magnetic_order": "ferromagnetic"}, "notes_on_the_results": {"notes": ["The remaining notes are on the crystal's structure and ground state.", "An order of the f orbitals strains the crystal by up to 1.6%, which is averaged out in the structure that is given.", "The f electrons can settle in several states here, and a plain start needn't reach the lowest. So after a first relaxation and search of the magnetic orders, our DFT code searched for it, on coarse settings and with no symmetry imposed. The r²SCAN structure and order were then found again, starting from that search's orbitals, which may have less symmetry than the structure that is given. A lower state may still exist, as in a larger cell. The crystal isn't compared with competing phases, since their orbitals weren't searched in that way. The ground state wasn't run with spin–orbit coupling, since such a run can't be started from chosen orbitals here."]}, "run_times": {"this_property": ["Our DFT code, r²SCAN single point with Bader charges (2 atoms, 20×20×20 k-mesh, spin-polarised): 10 min on 4 vCPUs (Intel Xeon)."]}}